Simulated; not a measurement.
{"material": "amorphous Si₅₈Nb₃₀Zr₇Ti₅ oxide", "family": "optical oxide films and glasses", "design": {"base": "Si", "second": "Zr", "second_percent": 7, "third": "Ti", "third_percent": 5, "fourth": "Nb", "fourth_percent": 30}, "nominal_atomic_percent": {"Nb": 9.52, "O": 68.25, "Si": 18.41, "Ti": 1.59, "Zr": 2.22}, "method": "One cell of this glass, which learned potentials quenched from the melt and DFT then relaxed. One cell's values scatter about the glass's. Springs kept the hot anions from pairing. So fast a quench leaves more disorder than a real glass has, and the composition may really crystallise or unmix. VASP then calculated the cells in r²SCAN+rVV10 at one k-point, without spin. A learned potential proposes how the ions follow a strain or a field, and directions in which it slides are pinned. That can leave one cell's modulus a fifth too high. The moduli are Voigt's averages, an upper bound. Neighbours are counted within 1.32 times the cation's usual distance to its three nearest anions, and their means are over the cations. The mean bond length averages each kind of bond's median. The formation energy is from the elements' crystals and molecules, with no correction. The electrons' responses are plain r²SCAN's. The spectrum is of independent electrons on a finer mesh, with the empty bands raised by HSE06's shift. Tauc's line is fitted where α is 30,000 to 200,000 per cm, and no gap is given where it ends well below the cells' lowest transitions. The index is at 633 nm, from ε∞ in a finite field, with that spectrum's dispersion.", "check_against_measurements": {"summary": "Against measurements on dense films and bulk glasses of oxides and oxynitrides, this method's mean error, and its root-mean-square error in a change, were: density 1% low and 5% (45 cases); Young's modulus 18% low and 21% (29 cases); index 1% high and 3% (34 cases); dielectric constant κ 3% low and 37% (76 cases); Tauc gap 13% low and 23% (31 cases, and 1 with no value). Over amorphous materials of all sorts, they were 1% high and 2% for 50 bond lengths, and 1% high and 13% for 53 coordination numbers. No formation energy or thermal conductivity was compared.", "properties": {"density": {"bar": "met", "least_change_taken_as_resolved": "12%"}, "Young's modulus": {"bar": "missed, with an error in a change of 21% (23% among films), against a bar of 11% and 64% for predicting no change", "least_change_taken_as_resolved": "26%"}, "refractive index": {"bar": "missed, with an error in a change of 4.1% among films, against a bar of 3.5% and 19% for predicting no change", "least_change_taken_as_resolved": "7%"}, "dielectric constant κ": {"bar": "missed, with an error in a change of 37% (45% among films), against a bar of 15% and 90% for predicting no change", "least_change_taken_as_resolved": "57%"}, "Tauc gap": {"bar": "missed, with an error in a change of 23%, against a bar of 9% and 39% for predicting no change", "least_change_taken_as_resolved": "26%"}, "mean bond length": {"bar": "missed, with an error in a change of 2.7% among films, against a bar of 2% and 22% for predicting no change", "least_change_taken_as_resolved": "4%"}, "mean coordination number": {"bar": "missed, with an error in a change of 13% (15% among films), against a bar of 10% and 69% for predicting no change", "least_change_taken_as_resolved": "17%"}}}, "atoms_in_the_cell": {"Nb": 10, "O": 69, "Si": 19, "Ti": 1, "Zr": 2}, "density_g_per_cm3": 2.971, "youngs_modulus_gpa": 55.45, "mean_coordination": 4.438, "mean_bond_length_angstrom": 1.765, "formation_energy_ev_per_atom": -2.946, "static_dielectric_constant": 7.195, "refractive_index": 1.698, "tauc_gap_ev": 4.827, "bulk_modulus_gpa": 38.41, "shear_modulus_gpa": 22.014, "electronic_dielectric_constant": 2.8, "hse06_gap_between_levels_at_gamma_ev": 4.777, "failures": [], "structure_from_the_learned_potential": {"cubic_cell_side_angstrom": 11.645, "positions_angstrom": {"Nb": [[6.127, 7.393, 2.69], [8.852, 10.956, 4.188], [3.812, 6.133, 9.017], [8.385, 9.219, 8.149], [9.28, 5.262, 6.921], [7.525, 0.862, 9.35], [9.547, 2.088, 6.372], [2.612, 3.717, 10.429], [11.337, 10.665, 0.533], [3.657, 9.002, 4.891]], "O": [[9.776, 2.495, 3.049], [9.321, 6.686, 5.628], [5.581, 1.45, 1.887], [7.716, 7.737, 1.303], [7.554, 7.906, 6.992], [2.309, 7.795, 4.178], [2.652, 5.354, 3.373], [3.195, 8.873, 1.04], [3.307, 7.619, 8.051], [5.397, 7.276, 0.719], [4.446, 3.979, 4.833], [2.175, 1.927, 9.933], [10.9, 7.362, 10.368], [1.364, 9.22, 8.692], [7.334, 3.173, 2.867], [0.421, 1.56, 3.118], [1.388, 7.209, 1.827], [8.569, 6.045, 10.714], [0.922, 9.006, 11.383], [2.155, 5.01, 9.199], [5.784, 6.221, 9.596], [2.545, 9.494, 6.371], [8.476, 0.623, 10.74], [3.367, 7.003, 10.772], [10.698, 11.19, 4.111], [10.944, 10.579, 10.329], [3.218, 1.228, 3.029], [5.596, 2.768, 6.959], [7.313, 7.486, 4.191], [5.264, 5.791, 3.105], [5.888, 1.789, 4.516], [10.451, 3.864, 6.808], [9.913, 9.324, 0.761], [8.558, 3.399, 5.217], [7.64, 4.776, 7.547], [3.922, 10.118, 8.516], [10.38, 0.411, 1.448], [6.723, 2.576, 9.564], [9.263, 5.066, 3.335], [11.203, 2.82, 0.847], [1.641, 0.058, 4.812], [3.476, 11.304, 10.771], [4.988, 9.146, 10.728], [1.535, 4.336, 0.225], [7.943, 10.968, 8.034], [4.426, 5.081, 7.654], [0.174, 6.056, 3.814], [8.715, 9.437, 5.443], [7.714, 8.695, 9.806], [10.185, 8.998, 8.272], [10.983, 5.369, 1.438], [8.659, 0.593, 5.604], [8.929, 1.787, 8.034], [3.588, 1.604, 5.626], [4.142, 3.6, 2.218], [9.943, 5.999, 8.471], [10.864, 4.69, 10.603], [3.312, 1.919, 0.47], [5.899, 11.458, 9.712], [4.087, 10.85, 4.48], [4.375, 4.111, 10.178], [0.801, 9.866, 1.988], [11.245, 1.444, 5.761], [9.964, 7.485, 2.665], [7.706, 0.486, 3.179], [4.997, 8.657, 3.093], [1.155, 0.305, 0.176], [4.918, 8.205, 5.735], [8.477, 9.649, 2.858]], "Si": [[1.64, 6.613, 3.329], [4.617, 10.544, 9.912], [10.861, 1.828, 2.058], [10.079, 6.027, 10.104], [0.216, 0.671, 4.462], [8.194, 7.878, 5.487], [4.059, 2.019, 1.917], [2.765, 9.16, 7.915], [1.582, 8.686, 1.189], [3.166, 0.517, 4.494], [9.059, 8.538, 1.847], [4.893, 2.571, 5.535], [10.513, 5.99, 2.847], [6.64, 1.696, 3.093], [8.72, 3.571, 3.599], [11.553, 4.321, 0.377], [4.141, 8.08, 0.012], [4.107, 4.674, 3.421], [2.485, 0.847, 11.154]], "Ti": [[11.541, 8.973, 9.7]], "Zr": [[5.99, 4.025, 8.454], [6.996, 7.21, 10.862]]}}, "structure_relaxed_by_dft": {"cubic_cell_side_angstrom": 11.606, "positions_angstrom": {"Nb": [[6.079, 7.364, 2.666], [8.807, 10.93, 4.235], [3.765, 6.107, 8.937], [8.349, 9.191, 8.063], [9.262, 5.225, 6.848], [7.539, 0.842, 9.324], [9.637, 2.096, 6.414], [2.591, 3.678, 10.364], [11.268, 10.65, 0.515], [3.683, 8.975, 4.858]], "O": [[9.755, 2.492, 3.097], [9.306, 6.672, 5.57], [5.577, 1.465, 1.892], [7.645, 7.76, 1.288], [7.509, 7.801, 6.983], [2.306, 7.787, 4.163], [2.609, 5.326, 3.383], [3.161, 8.847, 1.022], [3.257, 7.589, 7.971], [5.331, 7.19, 0.715], [4.397, 3.945, 4.842], [2.167, 1.887, 9.877], [10.866, 7.337, 10.308], [1.365, 9.249, 8.64], [7.307, 3.174, 2.942], [0.43, 1.541, 3.125], [1.373, 7.182, 1.815], [8.522, 6.04, 10.682], [0.893, 8.983, 11.33], [2.125, 4.948, 9.117], [5.746, 6.202, 9.541], [2.581, 9.52, 6.327], [8.491, 0.54, 10.703], [3.31, 6.983, 10.695], [10.659, 11.121, 4.127], [10.908, 10.565, 10.26], [3.217, 1.222, 3.017], [5.54, 2.737, 6.995], [7.267, 7.481, 4.163], [5.224, 5.774, 3.136], [5.847, 1.767, 4.542], [10.506, 3.867, 6.843], [9.826, 9.325, 0.708], [8.626, 3.475, 5.271], [7.634, 4.721, 7.505], [3.953, 10.057, 8.496], [10.323, 0.422, 1.462], [6.787, 2.58, 9.55], [9.213, 5.072, 3.29], [11.151, 2.824, 0.868], [1.668, 11.57, 4.737], [3.464, 11.235, 10.746], [4.997, 9.087, 10.712], [1.528, 4.319, 0.2], [7.88, 10.942, 7.956], [4.43, 5.072, 7.601], [0.146, 6.064, 3.813], [8.628, 9.415, 5.5], [7.687, 8.672, 9.723], [10.151, 8.984, 8.204], [10.953, 5.379, 1.414], [8.674, 0.686, 5.577], [9.024, 1.737, 8.062], [3.544, 1.569, 5.632], [4.112, 3.601, 2.21], [9.867, 5.98, 8.417], [10.806, 4.663, 10.548], [3.308, 1.906, 0.458], [5.898, 11.424, 9.714], [4.156, 10.819, 4.455], [4.353, 4.091, 10.152], [0.747, 9.834, 1.978], [11.298, 1.4, 5.776], [9.922, 7.488, 2.609], [7.669, 0.476, 3.192], [4.946, 8.636, 3.052], [1.144, 0.307, 0.186], [4.929, 8.152, 5.704], [8.465, 9.64, 2.879]], "Si": [[1.62, 6.602, 3.327], [4.628, 10.493, 9.899], [10.822, 1.828, 2.08], [10.026, 6.009, 10.048], [0.242, 0.616, 4.452], [8.14, 7.831, 5.474], [4.052, 2.021, 1.906], [2.768, 9.15, 7.87], [1.544, 8.662, 1.175], [3.181, 0.49, 4.47], [9.001, 8.549, 1.824], [4.848, 2.546, 5.563], [10.465, 5.998, 2.818], [6.613, 1.692, 3.126], [8.708, 3.583, 3.639], [11.506, 4.313, 0.364], [4.1, 8.027, 0.006], [4.068, 4.653, 3.433], [2.479, 0.828, 11.114]], "Ti": [[11.491, 8.957, 9.63]], "Zr": [[6.0, 4.025, 8.459], [6.946, 7.208, 10.804]]}}, "run_times": ["melt and quench on the learned potential PET-MAD-S 1.6, 6 runs (97 to 104 atoms): 5,026 to 5,818 s each on 4 vCPUs (AMD EPYC).", "r²SCAN+rVV10 relaxation in VASP, 6 runs (97 to 104 atoms): 557 to 1,941 s each on 16 vCPUs (AMD EPYC, Intel Xeon).", "r²SCAN response to a field in VASP, 4 runs (97 to 104 atoms): 1,864 to 3,602 s each on 16 vCPUs (AMD EPYC, Intel Xeon).", "r²SCAN response to a field in VASP (again, by damped steps, as the Born charges had missed their sum rule), 2 runs (101 to 104 atoms): 4,448 to 4,746 s each on 16 vCPUs (AMD EPYC).", "r²SCAN+rVV10 force constants in VASP, 4 runs (97 to 104 atoms): 477 to 932 s each on 16 vCPUs (AMD EPYC, Intel Xeon).", "r²SCAN+rVV10 elastic constants in VASP, 5 runs (101 to 104 atoms): 850 to 1,413 s each on 16 vCPUs (AMD EPYC, Intel Xeon).", "HSE06 levels in VASP, 4 runs (97 to 104 atoms): 177 to 315 s each on 16 vCPUs (AMD EPYC, Intel Xeon).", "r²SCAN optical spectrum in VASP, 4 runs (97 to 104 atoms): 668 to 1,045 s each on 16 vCPUs (AMD EPYC).", "r²SCAN+rVV10 elastic constants in VASP, with no result: 825 s on 16 vCPUs (Intel Xeon)."]}